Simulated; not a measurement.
{"property": "capture of carriers at a defect's level", "host": "α-Al₂O₃", "formula": "Al2O3", "space_group": "R-3c", "defect": "Ca on a site of Al next to a vacancy of O", "symbol": "Ca_Al–v_O", "level": "(+2/+1)", "series": ["Capture at the levels of Ca_Al–v_O in α-Al₂O₃", "Capture at the (+2/+1) level of Ca_Al in α-Al₂O₃, alone and with a neighbouring defect", "Capture at the (+2/+1) level of v_O in α-Al₂O₃, alone and with a neighbouring defect"], "method": "Every value is calculated by DFT, and not measured, in our plane-wave PAW DFT code. Each is under its method's name: the screened hybrid HSE06; DD-r²SCAN, which is r²SCAN with a share of 1/ε∞ = 0.322 of unscreened exact exchange; the middle-range hybrid HISS; or plain r²SCAN, whose gap is too narrow. The cell has 190 sites, on r²SCAN's lattice, with one mean-value k-point and smooth cutoffs centred on 510 eV (HSE06 and HISS) and 540 eV (DD-r²SCAN and r²SCAN). Each charge's start came from a search of many sites, shapes and spins in r²SCAN and HSE06, on an earlier build. HSE06 relaxed those starts. To find two states that a downhill path joins, one charge's structure is then given the other charge and relaxed. Each method relaxed both states at those spins, and followed each along the line through the minima, with closed shells kept unpolarised. Lower electronic states were searched for at both minima's structures, and not at the other points. The points take a looser SCF tolerance than the default, which moved a test's energy by under 0.2 meV. Where the carrier leaves its orbital on the defect, the difference of the two curves is extended as a straight line. Levels have Kumagai and Oba's correction (Phys. Rev. B 89, 195205), and count from that method's own band edges. The ions beyond the cell are added, as a second vibration that a point charge displaces, to the relaxation energies, Huang–Rhys factors, light, barriers and cross-sections. Cross-sections follow Alkauskas, Yan and Van de Walle (Phys. Rev. B 90, 075202), on each method's anharmonic curves. All take HSE06's electron–phonon coupling with the bands within 26 meV of the edge, uncorrected for the cell's charge, and a point charge's Sommerfeld factor at HSE06's harmonic mean mass. That analysis is by our own code. There is no spin–orbit coupling, dispersion term, vibrational entropy or narrowing of the gap by vibrations.", "lab_check": {"result": "This kind missed most of the marks that were set before it was compared with measurements. Only its levels passed. The figures are HSE06's, mostly for Si, Ge and GaN, and no gate oxide or silicon nitride was checked.", "levels": "Passed in HSE06 and DD-r²SCAN, and missed in the other two. 55 of 57 were found, and missed by 0.13 eV on average (10% of the gap), and by up to 0.67. DD-r²SCAN's missed by 0.13, HISS's by 0.18 and r²SCAN's by 0.28. Differences within a host missed by 0.14 eV, which is 90% of their mean size, though those over 0.2 eV had the right sign in 93% of pairs. The only three in oxides (Ga₂O₃ and ZnO) were all about 0.4 eV too shallow (34 to 71% of their depth). HSE06's gaps of GaN and AlN are 8% too narrow, and the other hybrids' 5 to 16% too wide. Oxides' gaps may be further off.", "relaxation_energies": "Missed. 20 were too large by 0.17 eV on average (53% of the measured mean), as an offset and not a factor, and the other hybrids' were larger still. In GaN about 0.07 eV of that comes from how the measured ones are defined. Changes within a host were good to 28%, and those over 0.1 eV had the right sign in 96% of pairs. Ten phonon energies were 37% too low, largely as they leave out the ions beyond the cell.", "light": "Missed. All 16 energies were too low, by 0.45 eV on average (17%; DD-r²SCAN's missed by 12% and HISS's by 11%) and by up to 1.3 in ZnO, though changes over 0.2 eV within a host all had the right sign. Ten widths in GaN were within 11% on average, but their order was unreliable.", "cross_sections": "Missed badly. 30 of 44 got a value. The 16 that release under three times their relaxation energy were off by a median factor of 10, and by up to 10⁵. The other 14 were off by a median factor of about 6,000, and by up to 10¹⁰ or more, nearly all too low, as were all 7 at attractive centres.", "barriers": "Missed. The cross-sections' own had a value for only 11, which missed by 0.02 eV on average, or as much as their size. Of the 16 classical barriers on the curves, 8 were under 0.1 eV, and the rest were 0.12 to 2.3 eV. So a high barrier or a small cross-section here doesn't show that the real capture is slow."}, "known_error": "A random sample, of 69 levels of 25 defects, was repeated in HSE06 in a cell about twice as large, at one k-point. In gaps over 2 eV the levels moved by 0.3% of the gap on average, the relaxation energies by 1.5% of their mean and the barriers by 5% of theirs. In narrower gaps those were 1.3%, 7% and 27%, the last mostly in a few cases. Cross-sections typically moved under twofold, but at worst by over 10⁵ (in Ge). By the later, fuller set of those repeats, about one in nine distances between the minima, and one in seven Huang–Rhys factors, moved by 10% or more. Searching 26 crossings in all coordinates changed their barriers by about 20% of their mean, and lowered 5 by over 0.1 eV. In a small cell, VASP's HSE06 repeated 172 sums of the two relaxation energies to 0.3% of their mean in the wider gaps, and to 0.5% in the narrower. In one more it ended in another electronic state, and was 55% higher. A barrier that rests on an extended curve is rough. Searching 61 defects again, with three times the random moves, found a lower state at 7 of their 183 stable charges (4%).", "definitions": "Q is the mass-weighted distance along the straight line from the higher charge's minimum (x = 0) to the lower's (x = 1). A charge's relaxation energy is its energy at the other's structure above its own minimum. Its phonon energy is from the cell's curvature along Q about that minimum, and its Huang–Rhys factor counts the phonons in its relaxation. A barrier on the curves is the least classical energy at which the two states meet, with the carrier at its band's edge. Tunnelling or a crossing off the line can make a real activation energy far lower, and a repulsive centre's field adds to it. Marcus's is (released − λ)²/4λ, for the mean relaxation energy λ, where the two are within twofold. A capture is inverted if it releases more than the final charge's relaxation energy. Light's energies are vertical ones, between the level and that band's edge. They're given where they lie in the gap and both charges keep the carrier on the defect, and don't show that it glows. A width is at half height, for a Gaussian. It takes one vibration along the line for all those in the cell, and so is narrower than they would give wherever soft and stiff ones both take part. A cross-section is for direct capture by many phonons alone, into one final structure, and is the coefficient over √(3kT/m), with the density-of-states mass. It leaves out capture through excited or hydrogen-like states, other vibrations, Auger capture and light, so a real one can be far larger. The carrier is taken to be in its band, though many oxides trap holes by themselves. A host's atom between the sites, with an empty site beside it, has sometimes just swung aside by about 1 Å, with its bonds whole. A small v is a vacancy.", "notes_with_values_in_HSE06_unless_they_name_another_method": ["Some of these results are doubtful; see the notes after them."], "band_gap_eV": {"HSE06": 8.11, "DD-r²SCAN": 10.15, "HISS": 9.45, "r²SCAN": 7.15}, "level_above_valence_band_eV": {"HSE06": 0.41, "DD-r²SCAN": 1.46, "HISS": 0.91, "r²SCAN": -0.19}, "distance_between_the_minima_u½Å": {"HSE06": 1.91, "DD-r²SCAN": 2.02, "HISS": 2.03, "r²SCAN": 1.54}, "longest_move_of_an_atom_Å": {"HSE06": 0.18, "DD-r²SCAN": 0.18, "HISS": 0.19, "r²SCAN": 0.15}, "part_of_each_relaxation_energy_from_ions_beyond_the_cell_eV": 0.39, "states": [{"charge": 2, "net_spin_μB": 1, "structure_in_HSE06": "One Ca lies 0.63 Å from a 6-fold site of Al, with 8 O at 2.10 to 2.79 Å. A 4-fold site of O is empty, 1.32 Å from the Ca.", "relaxation_is_a_rough_one_from_an_extended_curve_in": "HSE06, HISS and r²SCAN", "relaxation_energy_eV": {"HSE06": 1.2, "DD-r²SCAN": 1.6, "HISS": 1.63, "r²SCAN": 0.95}, "phonon_energy_meV": {"HSE06": 48, "DD-r²SCAN": 51, "HISS": 51, "r²SCAN": 37}, "Huang_Rhys_factor": {"HSE06": 21.0, "DD-r²SCAN": 27.0, "HISS": 28.0, "r²SCAN": 19.0}}, {"charge": 1, "net_spin_μB": 0, "structure_in_HSE06": "One Ca lies 0.46 Å from a 6-fold site of Al, with 7 O at 2.09 to 2.89 Å. A 4-fold site of O is empty, 1.47 Å from the Ca.", "relaxation_energy_eV": {"HSE06": 1.57, "DD-r²SCAN": 1.76, "HISS": 1.77, "r²SCAN": 1.17}, "phonon_energy_meV": {"HSE06": 54, "DD-r²SCAN": 55, "HISS": 55, "r²SCAN": 53}, "Huang_Rhys_factor": {"HSE06": 26.0, "DD-r²SCAN": 29.0, "HISS": 29.0, "r²SCAN": 18.0}}], "electron_capture": {"reaction": "Ca_Al–v_O(+2) + e⁻ → Ca_Al–v_O(+1)", "centre": "attractive", "energy_released_eV": {"HSE06": 7.71, "DD-r²SCAN": 8.69, "HISS": 8.54, "r²SCAN": 7.34}, "barrier_on_the_curves_eV": {"HSE06": "over 2.5", "DD-r²SCAN": "over 2.5", "HISS": "over 2.5", "r²SCAN": "over 2.5"}, "Marcus's_barrier_eV": {"HSE06": "over 2.5", "DD-r²SCAN": "over 2.5", "HISS": "over 2.5", "r²SCAN": "over 2.5"}, "emitted_light_eV": {"HSE06": 6.14, "DD-r²SCAN": 6.93, "HISS": 6.76, "r²SCAN": 6.18}, "its_width_at_0_K_eV": {"HSE06": 0.77, "DD-r²SCAN": 0.79, "HISS": 0.79, "r²SCAN": 0.73}, "doubts_on_the_cross_section": "In HSE06 the capture releases over three times its relaxation energy, where one vibration gives far too little, and other routes usually take over. An attractive centre often captures much faster through its hydrogen-like states.", "direct_multiphonon_cross_section_at_300_K_cm²": {"HSE06": "under 1e-24", "DD-r²SCAN": "under 1e-24", "HISS": "under 1e-24", "r²SCAN": "under 1e-24"}, "in_HSE06": {"coupling_eV_per_u½Å": 0.0074, "coupling_taken_at": "Ca_Al–v_O(+2)", "Sommerfeld_factor_at_300_K": 20.0}}, "hole_capture": {"reaction": "Ca_Al–v_O(+1) + h⁺ → Ca_Al–v_O(+2)", "centre": "repulsive", "energy_released_eV": {"HSE06": 0.41, "DD-r²SCAN": 1.46, "HISS": 0.91, "r²SCAN": -0.19}, "barrier_rests_on_an_extended_curve_in": "HISS and r²SCAN", "barrier_on_the_curves_eV": {"DD-r²SCAN": 0.0, "HISS": 0.09}, "Marcus's_barrier_eV": {"HSE06": 0.17, "DD-r²SCAN": 0.01, "HISS": 0.09, "r²SCAN": 0.37}, "absorbed_light_that_frees_the_carrier_eV": {"HSE06": 1.97, "DD-r²SCAN": 3.22, "HISS": 2.68, "r²SCAN": 0.97}, "direct_multiphonon_cross_section_at_300_K_cm²": {"HSE06": 1.9e-19, "DD-r²SCAN": 3.5e-17, "HISS": 2.4e-18, "r²SCAN": 3.4e-23}, "its_range_among_the_hybrids_in_decades": 2.3, "in_HSE06": {"coupling_eV_per_u½Å": 0.055, "coupling_taken_at": "Ca_Al–v_O(+2)", "Sommerfeld_factor_at_300_K": 0.0013, "coefficient_at_300_K_cm³_per_s": 1.5e-12, "cross_section_cm²": {"150 K": 7.8e-21, "450 K": 1.2e-18}, "its_activation_energy_near_300_K_eV": 0.12}}, "agreement_between_methods": {"the_level_lies": {"in the gap's lower half": "HSE06, DD-r²SCAN and HISS", "outside the gap": "r²SCAN"}, "the_lower_barrier_on_the_curves_is": {"the hole's": "HSE06, DD-r²SCAN, HISS and r²SCAN"}, "the_electron's_capture_is": {"inverted": "HSE06, DD-r²SCAN, HISS and r²SCAN"}, "the_hole's_capture_is": {"not inverted": "HSE06, DD-r²SCAN, HISS and r²SCAN"}, "range_of_λ_among_the_hybrids_as_percent_of_its_mean": 20}, "atoms_in_HSE06": {"orbital_that_takes_the_carrier": "By Löwdin's projections at x = 0.5 and one k-point, which can make like atoms differ, it has 62% on O8 (mostly p) and 11% on O10 (mostly p), and 5% on the half of the atoms that is furthest from the defect.", "bonds_and_near_distances_that_change_most_Å_from_+2_to_+1": ["O8–Ca1 2.788 → 2.462", "O6–Ca1 2.722 → 2.886", "O7–Ca1 2.788 → 2.951", "Al1–Ca1 3.124 → 3.267", "O9–Al5 1.919 → 2.052", "Al2–Ca1 3.034 → 3.161", "Al4–O8 2.020 → 1.901", "Al5–O8 1.936 → 1.820", "Al3–Ca1 2.850 → 2.891"], "shortest_distances_between_a_vacancy's_neighbours_Å": ["Al–Ca 2.85 → 2.89 (2.79 in the perfect crystal)", "Al–Al 2.97 → 2.96 (2.65 in the perfect crystal)", "Al–Ca 3.03 → 3.16 (3.22 in the perfect crystal)", "Al–Al 3.17 → 3.16 (2.79 in the perfect crystal)", "Al–Ca 3.12 → 3.27 (3.50 in the perfect crystal)", "Al–Al 4.08 → 4.07 (3.50 in the perfect crystal)"], "columns": "atom | place at x = 0, in Å from the defect's middle | move to x = 1, in Å | moments at x = 0 and 1, in μB | Bader charges likewise", "nearest_atoms": ["Ca1 | -0.36 0.53 -0.17 | -0.06 0.10 -0.13 | 0.01 0.00 | 1.55 1.55", "O1 | -2.42 0.75 0.15 | -0.03 -0.04 0.04 | 0.02 0.00 | -1.65 -1.67", "O2 | 0.22 2.52 0.19 | 0.03 0.02 0.01 | 0.01 0.00 | -1.66 -1.67", "Al1 | 1.97 -0.57 1.60 | -0.01 0.01 -0.01 | 0.00 0.00 | 2.57 2.57", "Al2 | -0.74 -2.16 1.18 | 0.00 0.01 -0.01 | 0.00 0.00 | 2.56 2.56", "Al3 | 2.00 -0.53 -1.37 | 0.01 -0.01 0.01 | 0.00 0.00 | 2.56 2.56", "O3 | -1.33 -0.43 -2.05 | -0.01 -0.06 0.00 | 0.02 0.00 | -1.68 -1.69", "O4 | 0.96 0.79 -2.06 | 0.04 -0.02 -0.02 | 0.00 0.00 | -1.68 -1.69", "O5 | 2.41 0.67 0.12 | 0.01 0.00 0.01 | 0.00 0.00 | -1.72 -1.72", "O6 | 1.00 0.87 2.17 | 0.01 0.01 0.03 | 0.00 0.00 | -1.71 -1.72", "O7 | -1.27 -0.64 2.20 | -0.01 -0.01 0.02 | 0.00 0.00 | -1.72 -1.72", "O8 | -1.32 2.25 -2.14 | 0.04 -0.12 0.09 | 0.72 0.00 | -1.06 -1.69", "Al4 | -0.55 0.78 -3.30 | -0.02 0.05 0.06 | 0.01 0.00 | 2.59 2.59", "Al5 | -0.52 3.66 -1.09 | -0.04 -0.11 -0.08 | 0.01 0.00 | 2.59 2.59", "O9 | 0.17 4.93 0.17 | -0.01 0.00 -0.01 | 0.00 0.00 | -1.72 -1.72", "O10 | -2.20 3.47 -4.15 | -0.02 0.02 -0.04 | 0.10 0.00 | -1.65 -1.73"]}, "curves_in_HSE06": {"columns": "x | Q in u½Å | the cell's energy in eV above its own minimum, of Ca_Al–v_O(+2) | of Ca_Al–v_O(+1). Brackets mark a point that the curve leaves out, as one charge's electrons are changing their state there or before it, and a dash one that wasn't obtained.", "points": ["-1.55 | -2.96 | 2.608 | 7.273", "-1.15 | -2.19 | 1.406 | 5.205", "-0.76 | -1.45 | 0.607 | 3.533", "-0.38 | -0.73 | 0.151 | 2.209", "0.00 | 0.00 | 0.000 | 1.171", "0.25 | 0.48 | 0.060 | 0.667", "0.50 | 0.95 | 0.231 | 0.301", "0.75 | 1.43 | 0.474 | 0.077", "1.00 | 1.91 | (0.689) | 0.000", "1.34 | 2.56 | (0.898) | 0.148", "1.68 | 3.21 | – | 0.614", "2.01 | 3.84 | – | 1.419", "2.35 | 4.48 | – | 2.627"]}, "host_crystal": {"primitive_cell_Å": ["-4.7596 0.0000 0.0000", "2.3798 -4.1219 0.0000", "-2.3798 1.3740 4.3321"], "supercell_matrix": [[-2, -3, -1], [0, 2, -1], [3, 0, -1]], "nearest_image_Å": 12.7, "means_over_directions_in_r²SCAN": {"optical_permittivity": 3.1, "static_permittivity": 10.1, "mean_longitudinal_optical_phonon_meV": 108}, "masses_of_one_band_and_valley_in_HSE06": {"electron": {"density_of_states": 0.38, "harmonic_mean": 0.38}, "hole": {"density_of_states": 2.1, "harmonic_mean": 0.9}}}, "notes_on_the_results": {"notes_with_values_in_HSE06_unless_they_name_another_method": ["In r²SCAN the level lies outside the gap, so one of the two charges would give up its carrier to a band."]}, "run_times": ["HSE06 relaxation and search for lower electronic states in our DFT code, 3 runs (189 atoms): 18 to 25 s each on one H100.", "HSE06 in our DFT code: both charges' relaxations, the points of both curves, and the searches for lower electronic states (189 atoms): 149 s on one H100.", "HSE06 relaxation of the perfect supercell, and band edges in the primitive cell, in our DFT code (190 atoms): 22 s on one H200.", "HSE06 electron–phonon couplings with the band edges in our DFT code (189 atoms): 105 s on one H100.", "DD-r²SCAN in our DFT code: both charges' relaxations, the points of both curves, and the searches for lower electronic states (189 atoms): 225 s on one H100.", "DD-r²SCAN relaxation of the perfect supercell, and band edges in the primitive cell, in our DFT code (190 atoms): 14 s on one H200.", "HISS in our DFT code: both charges' relaxations, the points of both curves, and the searches for lower electronic states (189 atoms): 233 s on one H100.", "HISS relaxation of the perfect supercell, and band edges in the primitive cell, in our DFT code (190 atoms): 28 s on one H200.", "r²SCAN in our DFT code: both charges' relaxations, the points of both curves, and the searches for lower electronic states (189 atoms): 582 s on 32 vCPUs (Intel Xeon 6975P-C).", "r²SCAN relaxation of the perfect supercell, and band edges in the primitive cell, in our DFT code (190 atoms): 12 s on 32 vCPUs (AMD EPYC)."]}